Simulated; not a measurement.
{"fragment": "SiC", "formula": "SiC", "face": "Mo(321)", "about": "Part of a survey of atoms and small clusters of C, B, Si and P, some with N or O, which a precursor or co-reactant might leave in the thermal atomic layer deposition of Mo on itself. The slab was cut from the crystal at rev-vdW-DF2's lattice (a = 3.149 Å), and is 8.2 Å thick, with its lowest 45% of atoms held. It has narrow (110) terraces, between close-packed steps. In rev-vdW-DF2's tests of this slab with Cl, CO and an adatom, a finer k-mesh than the energies' moved an energy of adsorption by up to 0.02 eV (0.9%), a wider cell (where the site was the same) by 0.010 eV (0.5%), and more held layers by 0.007 eV (0.4%), where the percentages are of those energies' mean size.", "method": "Plane-wave PAW DFT. rev-vdW-DF2 made the structures and vibrations, from starts that learned potentials proposed, and r²SCAN+rVV10, optB88-vdW and RPBE are single points on those structures. optB88-vdW is close kin to rev-vdW-DF2, so their agreement shows little, and RPBE has no dispersion, so it binds large fragments too weakly. A star marks what is adsorbed. Each fragment is alone in its cell on a clean face, where a film that grows is crowded and rough. Energies are electronic, with no zero-point energy unless they say so. The slab is Mo66, with its lowest 30 atoms held, in a cell of 1.11 nm² by 22.5 Å, with a dipole correction. Its k-mesh is 2×2 shifted for structures and 3×3 for energies, which are extrapolated from a Gaussian smearing of 0.2 eV. Each energy had a search for lower electronic states. rev-vdW-DF2's also tested for a magnet, and the other methods have spin only where it found one. Free molecules and solids were relaxed in rev-vdW-DF2 too, in cells and meshes of their own, and each method has one cutoff for them and the slab. Atoms count as bonded within 1.22 times the sum of their covalent radii plus 0.1 Å, and hollows of different stacking aren't told apart. Wavenumbers are with the slab held still, so by the reduced mass the stretch of a bond to one of its atoms is too low, by up to about half where that atom is much the lighter.", "search": "The learned potential PET-MAD relaxed 40 starts, which were made by docking it at random sites. It then tried 16 changes to the lowest. Another learned potential relaxed 48 more starts. DFT relaxed 2 of the proposed structures.", "known_errors": ["Against 9 binding energies of H, O and small molecules on Ru, Rh and Ir, derived from measurements, the mean absolute error was 0.33 eV (29% of the mean size) in rev-vdW-DF2, 0.49 (43%) in r²SCAN+rVV10, 0.33 (29%) in optB88-vdW and 0.29 (25%) in RPBE. In rev-vdW-DF2, all of them were too strong. RPBE's error is mostly that of NH₃ and two alkanes, which it binds too weakly or not at all. In rev-vdW-DF2, 7 differences between them of over 0.2 eV (0.61 on average) were 25% off, and 100% had the right sign. So rev-vdW-DF2 missed our pass mark (0.2 eV and 25%, with differences under 50% off and 85% right in sign). Trends between faces are barely tested. No measured case had a halogen, a precursor or a large ligand, or was on Mo or a compound.", "No measured case had B, Si, P, a bare cluster or a C–C scission, and the error in an energy of formation grows with each atom.", "A random 75 early fragments were searched again, about three times as hard and from another seed. In rev-vdW-DF2 that found a state over 0.1 eV lower (3% of a mean formation energy) in 6 of them, by at most 0.8 eV. The larger ones among them had had about 50 to 65 starts on PET-MAD, where later ones have 112."], "formation_energy_eV": {"reaction": "CH4(g) + SiH4(g) → SiC* + 4 H2(g)", "rev-vdW-DF2": -0.85, "r²SCAN+rVV10": -0.84, "optB88-vdW": -0.6, "RPBE": -0.21, "range": "0.64 eV, 102% of their mean size (0.25 eV without RPBE)", "signs": "agree"}, "in_rev-vdW-DF2": {"bonded": "C to 4 Mo; Si to 6 Mo", "bonds_to_the_slab_Å": {"C1–Mo(s)": [2.09, 2.12, 2.17, 2.23], "Si2–Mo(s)": [2.56, 2.65, 2.71, 2.81, 2.83, 3.0]}, "own_bonds_Å": {"C1–Si2": 2.0}, "bader_charge_e": -1.33, "bader_charges_e": {"C1": -1.53, "Si2": 0.21}, "work_function_eV": {"clean": 4.45, "with_it": 4.55}, "d_band_centre_of_the_bonded_atoms_when_clean_eV": -0.2, "largest_move_of_a_slab_atom_Å": 0.27, "wavenumbers_cm-1": "181 237 278 453 522 548", "poses_and_their_eV_above_it_on_the_structures_mesh": [["C to 4 Mo; Si to 6 Mo", 0.0], ["C to 4 Mo; Si to 5 Mo", 0.39]], "structure_Å": "C1 0.00 0.00 0.09; Si2 1.46 -1.21 0.72; Mo(s) -1.35 0.83 -1.40; Mo(s) 0.67 -1.13 -1.71; Mo(s) 1.53 1.28 -0.61; Mo(s) -1.23 -1.69 0.08; Mo(s) 2.67 -2.93 -1.42; Mo(s) 3.59 -0.51 -0.69; Mo(s) 0.62 -3.69 0.02"}, "run_times": ["a search for a fragment's poses with the learned potential PET-MAD (68 atoms): 86 s on 16 vCPUs (Intel Xeon).", "relaxations with a learned potential, and not DFT (68 atoms): 6 s on one shared H100.", "rev-vdW-DF2 relaxation of a slab, 3 runs (66 to 68 atoms): 29 to 180 s each on 16 vCPUs (AMD EPYC, Intel Xeon).", "rev-vdW-DF2 single point on a slab, with a search for lower electronic states, 3 runs (66 to 68 atoms): 15 to 947 s each on 16 vCPUs (AMD EPYC, Intel Xeon).", "r²SCAN+rVV10 single point on a slab, with a search for lower electronic states, 2 runs (66 to 68 atoms): 109 to 289 s each on 16 vCPUs (AMD EPYC, Intel Xeon).", "optB88-vdW single point on a slab, with a search for lower electronic states, 2 runs (66 to 68 atoms): 31 to 48 s each on 16 vCPUs (AMD EPYC).", "RPBE single point on a slab, with a search for lower electronic states, 2 runs (66 to 68 atoms): 29 to 61 s each on 16 vCPUs (AMD EPYC, Intel Xeon).", "rev-vdW-DF2 force constants of an adsorbate by finite differences in the DFT code (68 atoms): 144 s on 16 vCPUs (AMD EPYC)."]}